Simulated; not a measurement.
{"formula": "Bi", "space_group": "R-3m", "property": "relaxed structure and ground state", "method": {"name": "LDA", "program": "dft", "in_general": "The crystal is relaxed with density functional theory in a plane-wave PAW code, using LDA, the local density approximation, with spin. DFT starts from a learned potential's guess (PET-MAD or PET-OMat) where that lies near the starting structure, and from the starting structure too where the guess goes far. A few collinear magnetic orders are tried wherever a moment survives, and the relaxation keeps the starting symmetry unless such an order lowers it. All this is at 0 K, for perfectly ordered crystals, without zero-point energy, spin–orbit coupling, a Hubbard U or long-range dispersion forces."}, "values": {"volume_Å3_per_atom": 33.49, "density_g_per_cm3": 10.36, "formation_energy_eV_per_atom": 0.0, "band_gap_eV": 0.0, "magnetic_order": "none"}, "structure": {"cell": {"a": 4.493, "c": 11.491}, "sites": [["Bi", "6c", 0, 0, 0.2374]], "relaxed_in": "LDA", "starting_structure": "a measured one from the Crystallography Open Database", "before_relaxation": {"space_group": "R-3m", "cell": {"a": 4.546, "c": 11.862}, "sites": [["Bi", "6c", 0, 0, 0.2339]]}}, "measured": ["Measured at 298 K: a = 4.546 Å and c = 11.862 Å (Schiferl and Barrett, Journal of Applied Crystallography, 1969; COD 9009658). The relaxed volume is 5.4% smaller. In the measured cell, the relaxed fractional coordinates put every atom within 0.05 Å of its measured place."], "notes_on_the_results": {"notes": ["Relaxed Bi: space group R-3m, 2 atoms in the primitive cell, 33.49 Å³ per atom, 10.36 g/cm³", "Neighbours: Bi has 6 Bi (3 at 3.06 and 3 at 3.41 Å) [octahedron, uneven bonds, angles 83 to 94°].", "Formation energy: 0.000 eV per atom, from rhombohedral Bi (space group R-3m).", "Magnetism: no moments survive from a start with parallel spins.", "Band gap (LDA): none, as the valence and conduction bands overlap, by at least 0.35 eV. The density of states at the Fermi level, averaged over about 0.1 eV, is 0.11 per eV per atom."]}, "run_times": {"this_calculation": ["LDA single point (2 atoms, 5×5×5 k-mesh, spin-polarised): 2 s on 4 vCPUs (AMD EPYC).", "LDA relaxation, 3 runs (2 atoms): from 6 s (11×11×11 k-mesh, 2 steps) to 22 s (11×11×11 k-mesh, 7 steps) on 4 vCPUs, summing to 48 s.", "LDA single point with band energies, 4 runs (2 atoms, 9×9×9 k-mesh): from 3 s (bands at 79 k-points) to 9 s (bands at 1,173 k-points) on 4 vCPUs, summing to 20 s.", "Together these used 4.7 vCPU-minutes."]}}